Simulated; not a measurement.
{"formula": "Cu2GeS3", "space_group": "Cc", "property": "sound speeds, the Debye temperature, and rough estimates of the thermal conductivity", "method": {"name": "Christoffel's equation for sound, starting from the crystal as relaxed in LDA", "program": "dft", "run_in": "LDA", "by_quantity": ["Debye temperature, longitudinal speed of sound, transverse speed of sound: LDA, from the elastic constants"], "in_general": "The elastic constants, from strained cells in the ground state's own method, give the speeds and the Debye temperature. Cahill's model gives the conductivity of a glass, and Slack's formula a rough one for the crystal, with no scattering calculated and the anharmonicity guessed from Poisson's ratio. In our test on 51 measured crystals, with r²SCAN's elastic constants, Slack's was typically off by a factor of 2.6, either way. The ground state's own program gives the stresses. Our own scripts fit the elastic constants to them, and apply the published formulas."}, "values": {"longitudinal_sound_speed_of_a_polycrystal_in_km/s": 5.59, "shear_sound_speed_of_a_polycrystal_in_km/s": 2.89, "Debye_mean_of_the_sound_speeds_in_km/s": 3.2, "highest_sound_speed_in_any_direction_in_km/s": 6.03, "lowest_sound_speed_in_any_direction_in_km/s": 2.27, "acoustic_impedance_of_a_polycrystal_in_MRayl": 26.3, "Debye_temperature_from_the_elastic_constants_in_K": 368, "least_lattice_thermal_conductivity_at_300_K_by_Cahill's_model_in_W/(m_K)": 0.84, "lattice_thermal_conductivity_at_300_K_by_Slack's_formula_in_W/(m_K)": 3.5}, "structure": {"cell": {"a": 6.32, "b": 11.007, "c": 6.35, "beta": 109.25}, "sites": [["Cu", "4a", 0, 0.0837, 0], ["Cu", "4a", 0.0055, 0.2528, 0.5005], ["Ge", "4a", 0.0194, 0.4117, 0.0187], ["S", "4a", 0.3761, 0.0843, 0.1295], ["S", "4a", 0.3797, 0.2508, 0.6292], ["S", "4a", 0.3895, 0.4149, 0.127]], "relaxed_in": "LDA", "starting_structure": "a calculated one from the Materials Project"}, "notes_on_the_results": {"notes": ["Sound, from the elastic constants by the DFT code's LDA: in a polycrystal 5.59 km/s lengthwise and 2.89 in shear, from a bulk modulus of 94.7 GPa, a shear modulus of 39.4 GPa and a density of 4.71 g/cm³. Its acoustic impedance is 26.3 MRayl.", "The three waves' speeds in km/s are 5.90, 3.12 and 2.59 along a; 5.87, 3.38 and 2.27 along b; 5.67, 2.98 and 2.62 along c. Over all directions they range from 2.27 to 6.03.", "Debye temperature: 368 K, from a mean speed of 3.20 km/s, which is over the single crystal's directions and weights the slowest waves most.", "Cahill's model gives 0.84 W/(m K) at 300 K for the conductivity that its lattice would have as a glass, which is roughly the least that it could have.", "Slack's formula gives 3.5 W/(m K) at 300 K, for 12 atoms in the primitive cell and a Grüneisen parameter of 1.89, which is only guessed from Poisson's ratio, 0.32. No scattering of phonons was calculated."]}, "run_times": {"this_calculation": ["LDA relaxation in a fixed cell for the elastic constants, 8 runs (12 atoms, 11×11×11 k-mesh): from 1.9 min (5 steps) to 6.4 min (6 steps) on 16 vCPUs (AMD EPYC), summing to 27 min."]}}